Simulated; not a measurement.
{"formula": "Cs2OsBr6", "space_group": "Fm-3m", "property": "magnetic ground state among collinear orders", "method": {"name": "r²SCAN+rVV10", "program": "dft", "known_error": "On insulators without a U in our tests, it told rightly whether a magnet has a net moment or is an antiferromagnet in 124 of 135, missed measured ordered moments by 0.4 μB on average, and gave an order to 9 of 22 that really have none. Its competing phases and elements may have used any of our builds. Put on one zero, their energies agreed within 0.13 meV per atom in nine of ten, but about one magnetic run in fifty ended in another state."}, "notes": ["The moments are spins alone, and a site's is that within a sphere whose radius is about 0.4 of its atom's shortest bond. That holds only a third to three quarters of a 4d or 5d ion's spin.", "Without a U, the gap in r²SCAN+rVV10 of a compound with moments on an open d shell can be several times too narrow."], "caution": "Some of these results are doubtful; see the notes after them.", "values": {"magnetic_order": "ferromagnetic", "kind_of_order_is_decided_in_this_method": true, "net_moment_μB_per_formula_unit": 2.0, "magnetisation_T": 0.079, "site_moments_μB": {"Os": 1.29, "Br": 0.04}, "list_of_orders_from_another_structure_or_filling": [{"order": "parallel spins", "energy_meV_per_magnetic_atom": 0}, {"order": "spins opposed in half of the Os–Os pairs at 7.48 Å", "energy_meV_per_magnetic_atom": 1.2}, {"order": "spins opposed in 2/3 of the Os–Os pairs at 7.48 Å", "energy_meV_per_magnetic_atom": 2.8}]}, "structure": {"cell": {"a": 10.579}, "sites": [["Cs", "8c", 0.25, 0.25, 0.25], ["Os", "4a", 0, 0, 0], ["Br", "24e", 0.2362, 0, 0]], "relaxed_in": "r²SCAN+rVV10", "starting_structure": "a calculated one, made by putting other elements into a structure from the Materials Project or the Crystallography Open Database and relaxing it with the learned potential PET-OMat"}, "ground_state": {"method": "r²SCAN+rVV10", "program": "dft", "energy_above_hull_meV_per_atom": 0}, "notes_on_the_results": {"notes": ["By their coarse meshes of k-points, the list's energies can be several meV off.", "The runs in the list of orders had another structure, spin state or filling of the orbitals than the ground state, so their energies don't measure the coupling of its spins.", "This is the lowest state found from 12 collinear starts. The list's distances and energies, per Os, are from rougher runs with fewer k-points, on one structure close to the final one. With the two compared states relaxed and with the full k-points, the best other state (spins opposed in 7/12 of the pairs at 7.48 Å) lies 1.6 meV per Os higher. The best other state turns over less often than the simplest orders do, as with two layers up and two down, or unevenly, as with one spin in four. Against parallel spins, the lowest of the simplest lies at +6.7 meV per Os with the full k-points.", "Parallel spins gain 88 meV per Os on leaving the crystal's symmetry, under which the electrons share a degenerate level's orbitals equally. That comes from filling some of those orbitals rather than others, together with the distortion, and mostly from the filling if the atoms hardly move.", "Its bands and formation energy have no values with spin–orbit coupling, since the further runs for that didn't find the crystal's gap again, even without the coupling.", "The sizes of their spin moments in μB with the coupling, and in brackets without it, are: Os 1.17 (1.26), net 1.85 (2.00) per formula unit.", "The ground state leaves out spin–orbit coupling, which is strong on Os, and can change or remove the moments, and with them the order and any gap.", "By the formula's charges, its Os has four 5d electrons, and in an octahedron spin–orbit coupling usually leaves such an ion with no moment (J = 0). So the real crystal may well have no moments on Os, and no order of them. In our tests K₂OsBr₆ and Ba₂YIrO₆ kept their moments even with the coupling, though both are really non-magnetic (Warzanowski et al., doi:10.1103/PhysRevB.108.125120, 2023; and Hammerath et al., arXiv:1707.06027, 2017)."]}}